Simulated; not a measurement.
{"formula": "CuPdAsO6", "space_group": "P-31c", "property": "band gap", "method": {"name": "HSE06, without phonons or spin–orbit coupling", "program": "dft", "known_error": "In our tests on nine magnetic oxides of copper, HSE06's gap was always wider than the measured one, by 1.4 eV on average."}, "notes": ["The least direct gap is taken within one spin.", "HSE06's band edges were sought on its k-mesh, at points where the ground state's bands lie at or near their edges, and where its own levels pointed to a narrower gap. So a place that symmetry doesn't fix is usually taken from those bands, and is only rough.", "Coordinates of k are in the reciprocal axes of the conventional cell.", "The remaining notes are on the crystal's structure and ground state.", "r²SCAN binds monovalent Cu in oxides too weakly against divalent Cu and the metal, by about 0.1 eV for each Cu atom in our test against measurement. So it makes Cu₂O unstable against CuO and Cu, though the real one is stable.", "Without a U, r²SCAN can turn an insulating oxide or halide with moments into a metal.", "r²SCAN can give a metal moments that are too large, or that the real one lacks, and can choose the wrong order."], "caution": "Some of these results are doubtful; see the notes after them.", "values": {"band_gap_eV": 0.52, "gap_type": "indirect, but nearly direct", "valence_top_at": "near k = (0.56, −0.18, 0.42)", "conduction_bottom_at": "near k = (0.38, 0.24, 0.45)", "least_direct_gap_eV": 0.55, "least_direct_gap_at": "near k = (0.62, −0.24, 0.5)"}, "structure": {"cell": {"a": 4.915, "c": 8.558}, "sites": [["Cu", "2b", 0, 0, 0], ["Pd", "2c", "1/3", "2/3", 0.25], ["As", "2d", "2/3", "1/3", 0.25], ["O", "12i", 0.0207, 0.3612, 0.6293]], "relaxed_in": "r²SCAN", "starting_structure": "a calculated one from the Alexandria database"}, "ground_state": {"method": "r²SCAN", "program": "dft", "energy_above_hull_meV_per_atom": 81, "band_gap_eV": 0.0, "magnetic_order": "ferromagnetic"}, "notes_on_the_results": {"notes": ["At their nearest, the two edges' k-points lie 0.13 Å⁻¹ apart.", "Both edges belong to the minority spin.", "HSE06 can hold up moments and open a false gap in a compound of a 4d or 5d metal that is really a metal, as many ruthenates and molybdates are.", "The structure was relaxed as a metal's, since r²SCAN leaves it no gap."]}, "run_times": {"this_property": ["HSE06 single point with band energies, 5 runs (18 atoms, 96 k-points, spin-polarised): from 1.8 min (bands at 15 k-points) to 2.2 min (bands at 10 k-points) on 16 vCPUs (AMD EPYC), summing to 9.6 min.", "PBEsol+U single point, 3 runs (18 atoms, 18 k-points, spin-polarised): 9 to 14 s each on 4 vCPUs (AMD EPYC), summing to 35 s.", "PBEsol+U search for the lowest filling of the orbitals (18 atoms, 18 k-points, spin-polarised, light settings): 99 s on 4 vCPUs (AMD EPYC).", "PBEsol+U single point, 3 runs (18 atoms, 18 k-points, spin-polarised): 8 to 12 s each on 4 vCPUs (AMD EPYC), summing to 31 s.", "Together these used 2.7 vCPU-hours."]}}